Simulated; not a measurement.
{"formula": "CoFeP4O12", "space_group": "C2/c", "property": "a calculation that gave no result", "of": {"calculation": "a core-hole calculation", "settings": {"element": "Fe", "functional": "r2scan+u"}}, "method": {"name": "a core-hole calculation in r²SCAN+U, for the crystal as relaxed in r²SCAN+U (U = 2.3 eV on Co and 2.5 eV on Fe)", "program": "dft"}, "notes": ["The remaining notes are on the crystal's structure and ground state.", "In our tests on oxides, the gap in r²SCAN with a U missed measured ones by 0.5 eV on average, and was about as often too wide as too narrow.", "r²SCAN+U can choose the wrong magnetic order, or give one to a crystal that really has none."], "structure": {"cell": {"a": 11.861, "b": 8.359, "c": 9.96, "beta": 118.56}, "sites": [["Co", "4c", 0.25, 0.25, 0], ["Fe", "4e", 0, 0.5524, 0.25], ["P", "8f", 0.01, 0.2348, 0.4773], ["P", "8f", 0.195, 0.0065, 0.6968], ["O", "8f", 0.0344, 0.3757, 0.4069], ["O", "8f", 0.0482, 0.2561, 0.918], ["O", "8f", 0.0756, 0.1093, 0.1538], ["O", "8f", 0.142, 0.1399, 0.5658], ["O", "8f", 0.2044, 0.4168, 0.824], ["O", "8f", 0.2322, 0.0761, 0.8479]], "relaxed_in": "r²SCAN+U (U = 2.3 eV on Co and 2.5 eV on Fe)", "starting_structure": "a guess, made by putting other elements into another crystal's structure, and relaxing or resizing it with learned potentials"}, "ground_state": {"method": "r²SCAN+U", "program": "dft", "energy_above_hull_meV_per_atom": 0, "magnetic_order": "antiferromagnetic"}, "notes_on_the_results": {"notes": ["The DFT code gave no binding energy, since with the hole the supercell's moments or occupations changed by more than it allows for a hole."]}, "run_times": {"this_calculation": ["r²SCAN+U single point (72 atoms, 6 k-points, spin-polarised): 16 s on 16 vCPUs (AMD EPYC).", "PBEsol+U DFPT permittivity and Born charges with their ground state (72 atoms, 24 k-points, 32-point k-mesh for the field's response in a reduced basis, spin-polarised): 18 min on 32 vCPUs (AMD EPYC).", "pydefect, image-charge correction: 1 s on 4 vCPUs (Intel Xeon).", "r²SCAN+U ΔSCF core-level binding energy from a ground state and a core-hole run, with its final state rejected (72 atoms, 6 k-points, spin-polarised): 14 min on 16 vCPUs (AMD EPYC).", "Together these used 13 vCPU-hours."]}}